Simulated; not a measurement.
{"material": "amorphous Ga₂₉Ge₁₃Se₅₈", "nominal_atomic_percent": {"Ga": 29.0, "Ge": 13.0, "Se": 58.0}, "how_its_cells_were_made": "A learned potential (a NEP) cooled 6 melts of about 100 atoms (starting temperature 1200 K) at 0.7 K/ps, under 0.3 GPa, and another, PET-MAD, annealed them. VASP, in r²SCAN+rVV10 without spin, then relaxed each glass's atoms and volume at 0 K. The melts were cooled under a load, which was chosen to bring six trial glasses near their measured densities. So fast a quench leaves more disorder than a real glass has, and the composition may really crystallise or unmix.", "cell": "Number 3 of 5. One cell's values scatter about the glass's.", "atoms_in_the_cell": {"Ga": 30, "Ge": 13, "Se": 59}, "structure": {"method": "A learned potential's quench, last relaxed in r²SCAN+rVV10 by our DFT code.", "cubic_cell_side_angstrom": 13.991, "positions_angstrom": {"Ga": [[2.84, 11.84, 11.19], [9.66, 11.75, 3.6], [0.93, 5.83, 5.25], [8.53, 4.28, 5.44], [6.87, 0.43, 4.08], [11.79, 7.46, 12.93], [1.15, 3.44, 11.33], [10.82, 6.65, 5.53], [10.38, 10.6, 11.68], [12.98, 1.45, 8.67], [9.64, 13.92, 9.94], [1.98, 11.8, 0.31], [4.64, 9.25, 1.54], [3.92, 6.6, 12.74], [8.2, 1.51, 12.92], [12.61, 3.01, 5.61], [11.03, 7.89, 9.5], [6.81, 10.81, 4.76], [10.55, 4.42, 0.54], [12.48, 10.43, 0.91], [1.73, 11.2, 3.54], [3.55, 8.3, 5.3], [8.44, 8.53, 1.39], [12.49, 6.83, 2.45], [10.16, 0.91, 2.01], [8.56, 11.02, 8.96], [13.97, 10.17, 11.31], [5.18, 10.67, 8.24], [1.52, 10.81, 7.35], [9.27, 5.78, 8.09]], "Ge": [[4.05, 4.23, 10.69], [6.37, 3.35, 7.68], [4.13, 5.75, 2.91], [13.94, 8.1, 5.53], [4.63, 1.96, 1.6], [1.92, 2.37, 6.08], [6.38, 9.53, 11.63], [13.51, 13.68, 5.88], [5.08, 13.91, 13.91], [13.1, 1.35, 13.81], [11.72, 1.96, 11.66], [6.8, 3.32, 1.73], [6.97, 0.01, 6.6]], "Se": [[8.53, 12.13, 11.23], [0.19, 5.27, 3.04], [0.29, 4.18, 6.92], [8.28, 3.77, 13.81], [9.67, 8.61, 12.76], [6.16, 3.84, 5.39], [3.22, 7.42, 0.9], [6.31, 10.04, 0.07], [2.05, 9.98, 12.64], [13.14, 7.92, 10.85], [0.94, 11.74, 9.63], [1.61, 8.83, 3.84], [4.94, 4.45, 12.85], [4.59, 0.85, 3.77], [8.84, 3.39, 7.73], [3.64, 11.47, 2.05], [11.72, 6.29, 7.74], [11.06, 13.63, 3.81], [11.89, 8.4, 4.24], [12.07, 13.83, 10.29], [3.32, 9.23, 7.62], [10.88, 10.29, 9.26], [7.33, 12.33, 2.91], [6.58, 5.53, 2.47], [11.42, 1.42, 6.91], [9.03, 10.3, 5.4], [12.43, 11.5, 12.66], [11.82, 2.63, 1.6], [2.62, 13.65, 12.86], [10.21, 6.34, 1.91], [5.54, 8.81, 3.95], [6.04, 1.14, 12.05], [2.14, 5.7, 10.94], [3.09, 3.68, 2.16], [10.24, 10.56, 1.59], [5.73, 1.15, 8.3], [0.76, 3.08, 13.62], [5.58, 5.1, 9.04], [13.42, 9.76, 7.09], [5.4, 12.15, 6.29], [9.37, 2.17, 10.8], [3.19, 6.05, 5.96], [11.72, 5.13, 12.62], [4.7, 7.96, 10.98], [2.91, 2.27, 10.12], [8.46, 6.74, 5.92], [0.18, 1.62, 4.32], [0.08, 12.05, 1.87], [5.02, 11.9, 10.3], [13.43, 8.21, 0.62], [7.09, 9.29, 8.38], [9.36, 13.8, 0.09], [9.05, 13.07, 7.7], [8.4, 2.15, 3.27], [10.9, 4.4, 4.54], [12.98, 3.4, 10.06], [9.04, 6.79, 10.16], [1.06, 0.65, 7.8], [1.99, 12.43, 5.56]]}}, "density": {"method": "The volume that VASP's r²SCAN+rVV10 gave after the learned potential's quench.", "known_error": "It was about 4% under the measured density in 32 chalcogenide glasses and films.", "g_per_cm3": 4.67}, "thermal_conductivity": {"method": "Calculated by the harmonic theory of Allen and Feldman, in r²SCAN+rVV10 without spin, by our plane-wave PAW DFT code. That relaxed the cell's atoms again at its volume, to 0.003 eV/Å, and found its force constants by perturbation theory, at 420 eV and Γ. They were interpolated to 4×4×4 wavevectors, with the long-ranged forces of the Born charges. A mode's diffusivity sums its couplings to the others by the heat flux, and we gave that sum's delta function a Gaussian's standard deviation of 0.46 meV, which is four spacings of the lower half of the modes. The modes have Bose–Einstein statistics, and the structure is frozen at every temperature. Anharmonicity, the long free paths of sound waves, any electrons' heat and a film's interfaces are left out.", "known_error": "It usually reads low, and it failed its check on changes. For about 35 chalcogenide glasses and films at room temperature, it gave a median of about 0.75 of the measured value, and 0.6 to 1.15 for eight in ten. Most bulk selenides read about 0.7, as did Ge₂Sb₂Te₅, the best-measured film, while one laboratory's films and two Te-rich glasses mostly read high. It followed the changes among bulk Ge–Ga–Se glasses, but among like tellurides it did worse than assuming none. Other temperatures are unchecked, and many such glasses soften or crystallise below 600 K.", "at_300_k_w_per_m_k": 0.212, "along_x_y_and_z_at_300_k_w_per_m_k": [0.202, 0.197, 0.238], "by_temperature_w_per_m_k": {"100 K": 0.18, "150 K": 0.198, "200 K": 0.206, "250 K": 0.21, "300 K": 0.212, "400 K": 0.215, "500 K": 0.216, "600 K": 0.217}}, "dielectric_response": {"method": "Perturbation theory in r²SCAN+rVV10 by our DFT code, on one shifted k-point, with the ions' part from the harmonic modes at Γ. One soft mode can dominate that part in a cell.", "known_error": "These weren't checked against measurements, and defect levels in a quenched cell's gap can inflate them. In 99 chalcogenide cells the electronic constant was a median 6% above that of a method in VASP, and the static one 9%.", "electronic_dielectric_constant": 7.33, "static_dielectric_constant": 12.0, "mean_born_charges_e": {"Ga": 2.44, "Ge": 2.03, "Se": -1.69}}, "notes_on_the_results": {"remarks": ["One melt gave no relaxation. The relaxation stalled."]}, "run_times": ["r²SCAN+rVV10 relaxation, perturbation theory with a field and Allen–Feldman sums in our DFT code (102 atoms): 3,536 s on 16 vCPUs (AMD EPYC)."]}